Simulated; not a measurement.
{"formula": "RuAs", "space_group": "Pnma", "property": "Mössbauer parameters", "of": {"nucleus": "99Ru"}, "method": {"name": "r²SCAN", "program": "dft", "known_error": "In our tests its isomer shifts missed 11 measured ones by 0.06 mm/s on average, of a range of 1.9."}, "notes": ["The parameters are for atoms at rest. Velocities are for the γ ray of 89.4 keV. The coupling is eQVzz, for the excited level's tabulated quadrupole moment Q of +231 mb (Stone, IAEA, INDC(NDS)-0833, 2021).", "The hyperfine field rests on the calculated magnetic order, leaves out its orbital and dipolar parts, which can be as large, and isn't given as a value. In our tests on two oxides, with parallel spins, it was 0.9 and 2.9 times the measured one.", "The isomer shift is against Ru metal, from the density at the nucleus by a straight line that is fitted to the measured shifts of 11 sites. Four of those are complex ions, which we calculated in salts of our own choice. We haven't compared this nucleus's calculated couplings with measured ones.", "The gradients are those of the magnetic state, whose order, uneven filling of the orbitals or slight distortion can give a site a gradient or an asymmetry that the structure's symmetry forbids.", "The gradient at Ru depends on how its open d shell is filled, which spin–orbit coupling, left out here, can change. In our tests on four salts of Fe with nearly degenerate d orbitals, the splittings were mostly 1.6 to 3 times too large.", "The remaining notes are on the crystal's structure and ground state.", "r²SCAN can give a metal moments that are too large, or that the real one lacks, and can choose the wrong order."], "caution": "The crystal's structure or ground state is in some doubt; see the notes after the results.", "values": {"sites": {"Ru": {"isomer_shift_mm_per_s": -0.66, "quadrupole_coupling_mm_per_s": 0.51, "Vzz_1e21_V_per_m2": 6.59, "asymmetry": 0.69, "Vzz_axis": "along b", "contact_hyperfine_field_T": null}}}, "structure": {"cell": {"a": 5.735, "b": 3.345, "c": 6.346}, "sites": [["Ru", "4c", 0.0028, 0.25, 0.2044], ["As", "4c", 0.3037, 0.25, 0.9304]], "relaxed_in": "r²SCAN", "starting_structure": "a calculated one from the Materials Project"}, "ground_state": {"method": "r²SCAN", "program": "dft", "energy_above_hull_meV_per_atom": 32, "magnetic_order": "antiferromagnetic"}, "notes_on_the_results": {"notes": ["At Ru the calculation gives a contact hyperfine field of size 1.0 T.", "By Löwdin's projections, Ru's d orbitals hold 7.47 electrons, and dxy + dx²−y² − (dxz + dyz)/2 − dz² is +0.03, with z along the axis of Vzz. These counts move charge from anions to cations, so they compare only between sites with like neighbours, and to about 0.03 electron. A positive imbalance makes Vzz more positive, but uneven p orbitals, which aren't counted, often outweigh it.", "The remaining notes are on the crystal's structure and ground state.", "The ground state leaves out spin–orbit coupling, which is strong on Ru, and can change or remove the moments, and with them the order and any gap."]}, "run_times": {"this_property": ["r²SCAN single point with electric field gradients, 2 runs (8 atoms, spin-polarised): 85 s (1,456 k-points) and 2.7 min (3,060 k-points) on 16 vCPUs (AMD EPYC).", "r²SCAN single point (8 atoms, 756 k-points, spin-polarised): 61 s on 16 vCPUs (AMD EPYC).", "Together these used 82 vCPU-minutes."]}}